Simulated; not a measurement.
{"formula": "KCu6P2", "space_group": "P4/mmm", "property": "optical response and colour of a metal", "method": {"name": "r²SCAN", "program": "dft", "known_error": "In our tests on 21 metals, its reflectance near 633 nm missed the measured one by 4 percentage points in the median, but by 19 to 28 in copper, TiN and AuAl₂, and in an earlier test by 38 in VN."}, "notes": ["The spectrum is that of independent particles, without local fields or spin–orbit coupling. The free electrons' damping isn't calculated, but taken as 0.1 eV. The transitions between bands are smeared by 0.1 eV, and their lifetimes, which would smooth peaks and dips, are left out.", "A reflectance is a flat surface's at normal incidence, and the colour is that of its mirror reflection in daylight. They and ε are means over polarisations. The film is free-standing and has that mean ε, and the sunlight is AM1.5G. The sphere is far smaller than the wavelength, and a value for a range is a mean over photon energy. The dip is the lowest clear local minimum from 390 to 750 nm, and its place is only rough.", "r²SCAN puts the filled d bands of Cu too high, so any transitions from them begin too low, in a true metal by some tenths of an eV.", "The lowest plasmon is taken as the first energy at which ε₁ rises through zero with an ε₂ under 2, or under 5 if that zero is sharp. The strongest peak of energy loss can lie far higher. Over 8 eV ε₁ often grazes zero, so the plasmon can be many eV wide, and another zero could have counted. Its energy hasn't been tested against measurement."], "structure": {"cell": {"a": 4.072, "c": 8.848}, "sites": [["K", "1a", 0, 0, 0], ["Cu", "1b", 0, 0, 0.5], ["Cu", "1d", 0.5, 0.5, 0.5], ["Cu", "4i", 0, 0.5, 0.3342], ["P", "2h", 0.5, 0.5, 0.2242]], "relaxed_in": "r²SCAN", "starting_structure": "a calculated one from the Alexandria database"}, "values": {"unscreened_plasma_energy_of_free_electrons_eV": 4.67, "least_unscreened_plasma_energy_over_polarisations_eV": 1.32, "polarisation_of_plasmon_and_onset": "across c", "lowest_plasmon_eV": 13.61, "interband_onset_eV": null, "reflectance_percent": {"450 nm": 41, "550 nm": 39, "633 nm": 39, "650 nm": 40}, "permittivity_at_633_nm": {"ε1": 2.0, "ε2": 10}, "dip_in_reflectance": {"wavelength_nm": 600, "reflectance_percent": 38}, "interband_ε2": {"0.5 eV": 8.4, "0.75 eV": 6.9, "1 eV": 5.2, "1.25 eV": 6.4, "1.5 eV": 8.0, "2 eV": 9.8, "3 eV": 7.4, "5 eV": 4.8}, "colour_CIELAB": {"L*": 69, "a*": -2, "b*": -1, "C*": 3}, "sunlight_absorbed_by_an_opaque_piece_percent": 49, "daylight_through_a_10_nm_film_percent": 38, "width_of_hyperbolic_range_eV": 1.07, "absorption_of_a_small_sphere_in_water_um2_per_um3": {"400 to 700 nm": 23, "700 to 1350 nm": 11}, "mean_interband_ε2_from_800_to_2500_nm": 6.7}, "ground_state": {"method": "r²SCAN", "program": "dft", "energy_above_hull_meV_per_atom": 21, "magnetic_order": "none"}, "notes_on_the_results": {"notes": ["The free electrons' plasma energy is 4.67 eV (5.6 across c and 1.3 along c). The plasmon is given for light polarised across c, where the crystal conducts best. That polarisation's ε₁ first rises through zero at 1.80 eV, but with an ε₂ of 7.1 that is too damped to count as a plasmon. The lowest zero that is sharp, or has little loss, is the plasmon at 13.61 eV.", "Up to 8 eV, the mean ε₂ of the transitions between bands has a local peak of 12 at 2.4 eV. For light polarised across c, the ε₂ of the transitions between bands is already over 1 at 0.3 eV, the lowest energy that is looked at, so no onset is given. A clear window, in which it stays under 1 just above the plasmon, is looked for only where the plasmon lies under 5 eV.", "At 633 nm, by axis, ε is 1.0 + 7.9i across c and 3.8 + 15i along c. Depending on the polarisation, it reflects 36% across c and 46% along c, a contrast of 10 points.", "The absorption of a small sphere of it in water has no strong, clear peak between 0.5 and 5 eV, but rises to 67 μm² per μm³ by 5 eV. The sphere's plasmon needs ε₁ near −3.5 and a small ε₂.", "From 0.34 eV to 1.41 eV the crystal is hyperbolic: ε₁ is negative for one polarisation and positive for another, and in both larger in size than ε₂. The loss matters least at 0.58 eV, where ε is −87 + 25i across c and 20 + 5.4i along c. Its lower end is set by the positive ε₁, and just beyond it ε is 5.2 + 5.9i along c. Its upper end is set by the negative ε₁, and just beyond it ε is −5.6 + 5.7i across c."]}, "run_times": {"this_property": ["r²SCAN single point with independent-particle optics (9 atoms, 384 k-points, 192-point k-mesh for the optics, 115 bands, k·p interpolation between the k-points): 63 s on 4 vCPUs (Intel Xeon)."]}}